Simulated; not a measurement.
{"formula": "Li2CuSb", "space_group": "F-43m", "property": "Bader charges", "method": {"name": "r²SCAN, with Bader's analysis of the density", "program": "our DFT code", "known_error": "In our tests on over 100 crystals, our DFT code's and VASP's mean charges of an element differed by 0.01 e in the median, and by about 0.3 e at most, in perchlorates, where our DFT code's match a calculation with all the electrons."}, "notes": ["A Bader charge is not an oxidation state: in a salt it's usually smaller, and in an alloy it also counts how the atoms share the space.", "Our own script averages the atoms' charges, and gives any maximum of the density on a bond between two like atoms of a non-metal or metalloid to those atoms.", "The values leave out spin–orbit coupling.", "The remaining notes are on the crystal's structure and ground state.", "A real form can lie above another if it is made at high pressure or temperature. DFT can also misrank two forms, as r²SCAN puts rutile above anatase, and hcp Co above bcc.", "With spin–orbit coupling a gap in r²SCAN is usually too narrow, so it needn't be nearer the real one than the gap without."], "caution": "The crystal's structure or ground state is in some doubt; see the notes after the results.", "values": {"mean_charges_e": {"Li": 0.86, "Cu": -0.34, "Sb": -1.39}, "mean_basin_volumes_Å3": {"Li": 3.6, "Cu": 18.7, "Sb": 36.5}}, "structure": {"cell": {"a": 6.298}, "sites": [["Li", "4a", 0, 0, 0], ["Li", "4c", 0.25, 0.25, 0.25], ["Cu", "4b", 0.5, 0.5, 0.5], ["Sb", "4d", 0.75, 0.75, 0.75]], "relaxed_in": "r²SCAN", "starting_structure": "a calculated one from the Materials Project"}, "ground_state": {"method": "r²SCAN", "program": "our DFT code", "energy_above_hull_meV_per_atom": 33, "magnetic_order": "none"}, "notes_on_the_results": {"notes": ["The remaining notes are on the crystal's structure and ground state.", "Another structure of this formula, one built by analogy with a form of Li₂CuAs, in space group P6_3/mmc, lies 7 meV per atom below the crystal.", "Without spin–orbit coupling, a narrow gap in r²SCAN of a compound of Sb, Te, Hg or Tl can be too wide as well as too narrow."]}, "run_times": {"this_property": ["Our DFT code, r²SCAN single point with Bader charges (4 atoms, 9×9×9 k-mesh): 5 s on 4 vCPUs (AMD EPYC)."]}}